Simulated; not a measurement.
{"formula": "La5Ga2Sn5", "space_group": "C2/m", "property": "relaxed structure and formation energy", "method": {"name": "r²SCAN", "program": "dft", "known_error": "On alloys and other crystals with few anions or none in our tests, it missed measured formation enthalpies by 0.05 eV per atom and volumes by 1.5% on average. Its competing phases and elements may have used any of our builds. Put on one zero, their energies agreed within 0.13 meV per atom in nine of ten, but about one magnetic run in fifty ended in another state."}, "notes": ["The values with spin–orbit coupling rest on a further run, with no atom moved. All the others leave it out.", "The hull is built from a list of measured and predicted phases of these elements, in the same method. Most of those were relaxed by a learned potential and then loosely by DFT, which in a few left the potential's cell as it was.", "The states at the Fermi level are averaged over about 0.1 eV.", "A label such as La1 counts that element's sites, in the structure's order.", "The formation energy is relative to double hcp La, α-Ga and grey Sn.", "Our list of phases has no other structure of this formula, so none was compared.", "r²SCAN puts grey tin, the reference for Sn, about 0.1 eV per atom too far below white tin, the metal (against the real difference in Mehl et al., arXiv:2010.07168). So a metal's formation energy can be about 0.1 eV too high for each Sn atom, as our fit to measured intermetallics also finds, with a wide scatter. That changes its energy above the hull only where elemental Sn is a competing phase."], "structure": {"cell": {"a": 16.42, "b": 4.498, "c": 12.748, "beta": 131.09}, "sites": [["La", "2a", 0, 0, 0], ["La", "4i", 0.1106, 0, 0.4229], ["La", "4i", 0.1945, 0, 0.8237], ["Ga", "4i", 0.3558, 0, 0.7286], ["Sn", "2d", 0, 0.5, 0.5], ["Sn", "4i", 0.2525, 0, 0.3114], ["Sn", "4i", 0.4333, 0, 0.1357]], "relaxed_in": "r²SCAN", "before_relaxation": {"source": "a calculated one from the Alexandria database", "space_group": "C2/m", "cell": {"a": 16.412, "b": 4.575, "c": 12.323, "beta": 130.1}, "sites": [["La", "2a", 0, 0, 0], ["La", "4i", 0.1113, 0, 0.4239], ["La", "4i", 0.2011, 0, 0.831], ["Ga", "4i", 0.3605, 0, 0.7484], ["Sn", "2d", 0, 0.5, 0.5], ["Sn", "4i", 0.2548, 0, 0.3172], ["Sn", "4i", 0.4371, 0, 0.1507]]}}, "values": {"formation_energy_eV_per_atom": -0.814, "energy_above_hull_meV_per_atom": 51, "cohesive_energy_eV_per_atom": 4.28, "band_gap_eV": 0.0, "states_at_fermi_level_per_eV_per_atom": 0.47, "unenhanced_sommerfeld_coefficient_mJ_per_K2_per_mol_of_atoms": 1.11, "density_g_per_cm3": 6.68, "volume_Å3_per_atom": 29.57, "magnetic_order": "none", "formation_energy_with_spin_orbit_eV_per_atom": -0.818, "band_gap_with_spin_orbit_eV": 0.0, "states_at_fermi_level_with_spin_orbit_per_eV_per_atom": 0.47, "dimensions_of_bonding": 3, "is_polar": false, "nearest_neighbours_Å": {"Ga–Sn": 2.67, "Sn–Sn": 3.07, "La–Ga": 3.24, "La–Sn": 3.27}, "neighbours": {"La1": "6 Sn (2 at 3.36 and 4 at 3.43 Å) and 4 Ga at 3.44 Å", "La2": "3 Ga (2 at 3.24 and 1 at 3.28 Å), 7 Sn at 3.40 to 3.60 Å and 1 La at 3.78 Å", "La3": "7 Sn (5 at 3.27 to 3.34 and 2 at 3.87 Å), 1 Ga at 3.56 Å and 1 La at 3.78 Å", "Ga": "3 Sn (1 at 2.67 and 2 at 2.70 Å) and 6 La at 3.24 to 3.56 Å", "Sn1": "2 Sn at 3.07 Å (180° apart) and 8 La (4 at 3.42 and 4 at 3.87 Å)", "Sn2": "2 Ga at 2.70 Å (113° apart), 1 Sn at 3.07 Å and 6 La at 3.28 to 3.43 Å", "Sn3": "1 Ga at 2.67 Å and 7 La at 3.27 to 3.60 Å"}, "lowest_mixture_of_other_formulas": [{"formula": "LaSn", "space_group": "Cmcm", "share_of_atoms": 0.5, "formation_energy_eV_per_atom": -0.919, "structure_is_from": "the Materials Project"}, {"formula": "LaGaSn", "space_group": "P3m1", "share_of_atoms": 0.5, "formation_energy_eV_per_atom": -0.811, "structure_is_from": "Alexandria"}], "energy_above_that_mixture_meV_per_atom": 51}, "notes_on_the_results": {"notes": ["DFT reaches this structure both by itself and after a learned potential has taken the relaxation's first steps. No distortion of lower symmetry was looked for, except any that an order of spins or orbitals brings, so the crystal may be unstable against one.", "No lower state came from starting with parallel or opposed spins."]}, "run_times": {"relaxation_and_ground_state": ["The learned potential PET-MAD, first guess at the structure, which DFT may not use (12 atoms): 16 s on 4 vCPUs (AMD EPYC).", "r²SCAN single point, 4 runs (12 atoms): from 20 s (120 k-points, light settings) to 64 s (30 k-points, spin-polarised) on 4 vCPUs (AMD EPYC), summing to 2.4 min.", "r²SCAN single point, 9 runs: from 13 s (12 atoms, 108 k-points, spin-polarised, light settings) to 26 s (24 atoms, 60 k-points, spin-polarised, light settings) on 16 vCPUs (AMD EPYC), summing to 2.7 min.", "r²SCAN relaxation, 3 runs (12 atoms): from 14 s (48 k-points, 5 steps) to 33 s (120 k-points, 9 steps) on 16 vCPUs (AMD EPYC), summing to 76 s.", "r²SCAN single point with band energies (12 atoms, 135 k-points, bands at 180 k-points): 27 s on 16 vCPUs (AMD EPYC).", "r²SCAN single point with density of states (12 atoms, 81 k-points, 648-point k-mesh for the density of states): 17 s on 16 vCPUs (AMD EPYC).", "r²SCAN+SOC single point with density of states (12 atoms, 81 k-points, 648-point k-mesh for the density of states): 87 s on 16 vCPUs (AMD EPYC).", "Together these used 1.8 vCPU-hours."]}}